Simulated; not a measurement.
{"material": "Pnma NiGe(011) on Fm-3m ScSb(100)", "family": "joints between two conductors", "design": {"substrate": "ScSb", "film": "NiGe", "fit": 1}, "method": "One abrupt interface between two stoichiometric slabs in vacuum, at 0 K, with the film strained to the substrate. Indices are on the axes of each space group's standard setting. Each crystal was relaxed beforehand in r²SCAN+rVV10 in VASP. The learned potential PET-MAD ranked its faces and endings, and with D3 chose the arrangement, and but for magnetic metals and some other magnets set the film's thinning and inner displacements and each slab's far face, which DFT holds as they are. r²SCAN+rVV10 in our DFT code (PAW, 480 eV, dipole correction) relaxed up to 6 Å on each side of the interface, and the same atoms of each slab alone, for up to three pairs of endings. The values are those of the pair with the highest work of separation less the cost of its two cuts, which is the potential's less what the bare slabs gain in DFT.", "check_against_measurements": {"summary": "The works were compared with published values for 30 pairs. The 6 pairs of solid elements, whose values rest on estimated surface energies, were 0.27 J/m² off (root mean square), but the 24 of a metal on a carbide, nitride or boride, mostly measured as liquid drops and then raised by 28% (the median by which the solid metals' calculated surface energies exceed their liquids' measured surface tensions), were 1.3 J/m² too high on average, and their differences hardly beat predicting none (1.15 against 1.26 J/m²). The work functions of 41 faces, nearly all of elements, were 0.31 eV off, and 0.11 eV too low on average. Works between other compounds, and the distance, are unchecked. About a fifth of the library was added after this comparison: most of its magnets, ordered alloys and semimetals, every crystal of over 24 atoms, and those with Pr, Nd or a noble gas.", "properties": {"work of separation": {"bar": "missed, with an error in a change of 1.18 J/m², against a bar of 0.45 and 1.44 for predicting no change", "least_change_taken_as_resolved": "1.45 J/m²"}, "contact potential": {"bar": "missed, with an error in a change of 0.41 eV, against a bar of 0.30 and 0.82 for predicting no change", "least_change_taken_as_resolved": "0.45 eV"}}}, "warnings": ["Nothing tests how far the two crystals would react in time, or whether this interface could be grown. Other faces, endings or oxygen contents can give very different values."], "substrate": {"formula": "ScSb", "space_group": "Fm-3m", "lattice_lengths_A": [5.872, 5.872, 5.872], "face": "(100)", "cells_in_the_ending": 1, "outer_planes_before_relaxing": "ScSb, ScSb at 2.9 Å", "on_the_relaxed_bare_face": "each element's outermost atom lies at a depth of 0.0 Å for Sb and 0.3 Å for Sc", "bare_work_function_eV": 4.32}, "film": {"formula": "NiGe", "space_group": "Pnma", "lattice_lengths_A": [5.315, 3.426, 5.777], "face": "(011)", "cells_in_the_ending": 1, "outer_planes_before_relaxing": "Ge₂, Ni₂ at 0.8 Å, Ni₂ at 1.2 Å, Ge₂ at 2.0 Å", "on_the_relaxed_bare_face": "each element's outermost atom lies at a depth of 0.0 Å for Ge and 0.9 Å for Ni", "note": "The lattice lengths are the unstrained crystal's, and the bare levels the strained film's.", "bare_work_function_eV": 4.83}, "fit": "4 cells of NiGe(011) on 8 of ScSb(100), with [1-11] along [011], in 137.9 Å² and 192 atoms; the film is strained by +0.0% and −3.4% in the plane and +2.2% along its normal", "values": {"work_of_separation_J_per_m2": 1.17, "shortest_distance_across_A": 2.59, "contact_potential_eV": 0.51}, "standard_errors": {}, "definitions": {"work_of_separation_J_per_m2": "The energy to part the interface into two relaxed slabs, with the film still strained.", "shortest_distance_across_A": "The shortest distance between an atom of the substrate and one of the film.", "contact_potential_eV": "The film's work function less the substrate's, on the bare faces that join."}, "search": ["the learned potential PET-MAD, with D3's dispersion, relaxed 32 placings, and has a work of separation of 1.34 J/m² for this one", "ScSb ends, before relaxing and in one cell of its face, in ScSb, ScSb at 2.9 Å", "NiGe ends, before relaxing and in one cell of its face, in Ge₂, Ni₂ at 0.8 Å, Ni₂ at 1.2 Å, Ge₂ at 2.0 Å"], "other_endings": [], "bonding": "shortest distance across 2.59 Å (Ge–Sb, the film's atom first); contacts within 1.17 times their covalent radii and 0.7 Å of both atoms' shortest: Ge–Sb 5.1 per nm² at 2.59–3.00 Å, Ge–Sc 8.0 per nm² at 2.71–3.23 Å, Ni–Sb 2.2 per nm² at 2.75–2.83 Å, Ni–Sc 7.3 per nm² at 2.84–3.43 Å", "structure": {"cell_A": [[-8.304, 0.0, 0.0], [-4.152, -16.608, 0.0], [0.0, 0.0, 35.84]], "symbols": "Sc Sb Sc Sb Sc Sb Sc Sb Sc Sb Sc Sb Sc Sb Sc Sb Sc Sb Sc Sb Sc Sb Sc Sb Sc Sb Sc Sb Sc Sb Sc Sb Sc Sb Sc Sb Sc Sb Sc Sb Sc Sb Sc Sb Sc Sb Sc Sb Sc Sb Sc Sb Sc Sb Sc Sb Sc Sb Sc Sb Sc Sb Sc Sb Ge Ge Ni Ni Ni Ni Ge Ge Ge Ge Ni Ni Ni Ni Ge Ge Ge Ge Ni Ni Ni Ni Ge Ge Ge Ge Ni Ni Ni Ni Ge Ge Ge Ge Ni Ni Ni Ni Ge Ge Ge Ge Ni Ni Ni Ni Ge Ge Ge Ge Ni Ni Ni Ni Ge Ge Ge Ge Ni Ni Ni Ni Ge Ge Ge Ge Ni Ni Ni Ni Ge Ge Ge Ge Ni Ni Ni Ni Ge Ge Ge Ge Ni Ni Ni Ni Ge Ge Ge Ge Ni Ni Ni Ni Ge Ge Ge Ge Ni Ni Ni Ni Ge Ge Ge Ge Ni Ni Ni Ni Ge Ge Ge Ge Ni Ni Ni Ni Ge Ge Ge Ge Ni Ni Ni Ni Ge Ge", "substrate_atoms": 64, "positions_from_the_learned_potential_A": [[-6.23, -10.37, 7.23], [-8.3, -12.45, 6.93], [-8.3, -12.45, 9.97], [-6.23, -10.38, 10.06], [-6.2, -10.37, 12.86], [-8.28, -12.43, 12.94], [-8.5, -12.56, 15.83], [-6.34, -10.44, 15.7], [-6.23, -6.22, 7.23], [-8.3, -8.3, 6.93], [-8.3, -8.3, 9.97], [-6.23, -6.22, 10.06], [-6.26, -6.2, 13.05], [-8.3, -8.31, 13.13], [-8.35, -8.27, 16.28], [-6.08, -6.24, 16.19], [-6.23, -2.07, 7.23], [-8.3, -4.15, 6.93], [-8.3, -4.15, 9.97], [-6.23, -2.07, 10.06], [-6.2, -2.16, 12.9], [-8.34, -4.15, 13.04], [-8.06, -4.03, 16.01], [-6.14, -1.83, 15.79], [-10.38, -10.37, 7.23], [-4.15, -12.45, 6.93], [-4.15, -12.45, 9.97], [-10.38, -10.38, 10.06], [-10.4, -10.38, 13.03], [-4.15, -12.43, 13.07], [-4.18, -12.41, 16.46], [-10.41, -10.39, 16.22], [-2.08, -6.22, 7.23], [-4.15, -8.3, 6.93], [-4.15, -8.3, 9.97], [-2.08, -6.22, 10.06], [-2.07, -6.28, 12.9], [-4.16, -8.29, 12.96], [-4.14, -8.36, 15.86], [-2.07, -6.04, 15.78], [-2.08, -2.07, 7.23], [-4.15, -4.15, 6.93], [-4.15, -4.15, 9.97], [-2.08, -2.07, 10.06], [-2.14, -2.07, 12.9], [-4.14, -4.19, 13.07], [-4.13, -4.04, 16.24], [-1.96, -2.1, 15.83], [-6.23, -14.52, 7.23], [-8.3, -16.6, 6.93], [-8.3, -16.6, 9.97], [-6.23, -14.53, 10.06], [-6.18, -14.53, 12.92], [-8.33, -16.59, 12.92], [-8.2, -16.5, 15.81], [-6.27, -14.41, 15.89], [-10.38, -14.52, 7.23], [-4.15, -16.6, 6.93], [-12.45, -16.6, 9.97], [-10.38, -14.53, 10.06], [-10.37, -14.46, 12.84], [-8.27, -0.03, 12.85], [-4.23, -16.58, 15.66], [-10.49, -14.62, 15.64], [-10.47, -10.85, 28.91], [-8.35, -8.13, 28.9], [-6.29, -8.65, 28.02], [-7.32, -12.83, 28.04], [-8.44, -10.28, 27.83], [-7.31, -6.23, 27.81], [-9.34, -12.35, 27.02], [-6.37, -10.79, 27.02], [-6.64, -7.61, 25.98], [-9.56, -9.26, 25.98], [-7.48, -9.68, 25.13], [-3.41, -9.6, 25.14], [-9.74, -11.37, 24.82], [-8.66, -7.25, 24.82], [-5.43, -9.25, 23.94], [-7.67, -11.8, 23.95], [-7.97, -8.69, 23.02], [-2.63, -10.28, 23.02], [-8.87, -10.74, 22.16], [-4.71, -10.69, 22.06], [-5.87, -8.27, 21.82], [-9.99, -8.35, 21.81], [-6.8, -10.31, 21.11], [-9.08, -12.75, 20.87], [-9.33, -9.79, 19.96], [-6.93, -7.11, 19.98], [-4.97, -7.66, 18.83], [-5.99, -11.71, 19.37], [-7.16, -9.22, 19.09], [-2.95, -9.36, 18.6], [-7.87, -11.16, 18.08], [-5.21, -9.9, 18.08], [-7.36, -15.01, 28.91], [-5.23, -12.28, 28.9], [-11.48, -12.81, 28.02], [-8.36, -0.37, 28.04], [-5.33, -14.43, 27.83], [-4.2, -10.38, 27.81], [-6.23, -16.5, 27.02], [-11.56, -14.94, 27.02], [-3.53, -11.76, 25.98], [-6.45, -13.41, 25.98], [-4.36, -13.83, 25.13], [-8.6, -13.75, 25.14], [-6.63, -15.52, 24.82], [-5.55, -11.41, 24.82], [-10.62, -13.4, 23.94], [-4.56, -15.95, 23.95], [-4.88, -12.84, 23.02], [-7.82, -14.44, 23.01], [-5.76, -14.9, 22.16], [-9.93, -14.84, 22.12], [-11.11, -12.42, 21.88], [-6.9, -12.51, 21.81], [-3.67, -14.47, 21.05], [-1.77, -0.37, 20.96], [-6.17, -13.94, 19.99], [-3.75, -11.3, 19.94], [-10.16, -11.71, 18.65], [-11.27, -15.85, 19.21], [-4.01, -13.4, 19.0], [-8.12, -13.35, 18.84], [-4.99, -15.36, 18.1], [-10.26, -13.97, 18.12], [-8.39, -2.55, 28.91], [-10.42, -16.43, 28.9], [-4.21, -0.35, 28.02], [-5.25, -4.52, 28.04], [-6.37, -1.97, 27.83], [-9.39, -14.54, 27.81], [-7.26, -4.04, 27.02], [-4.3, -2.49, 27.02], [-8.72, -15.92, 25.98], [-7.48, -0.96, 25.98], [-5.4, -1.38, 25.13], [-1.34, -1.29, 25.14], [-7.67, -3.06, 24.82], [-10.74, -15.56, 24.82], [-3.35, -0.94, 23.94], [-5.6, -3.49, 23.95], [-5.9, -0.4, 23.01], [-0.54, -2.01, 23.01], [-6.78, -2.45, 22.1], [-2.66, -2.39, 22.12], [-7.99, -16.56, 21.83], [-7.92, -0.04, 21.83], [-4.7, -2.02, 20.99], [-6.91, -4.55, 20.89], [-7.24, -1.46, 19.96], [-9.1, -15.43, 19.97], [-7.07, -15.95, 19.07], [-4.04, -3.44, 19.09], [-5.12, -0.94, 18.94], [-0.92, -0.97, 18.86], [-6.11, -2.95, 18.15], [-3.08, -1.52, 18.12], [-5.28, -6.7, 28.91], [-3.16, -3.98, 28.9], [-9.4, -4.5, 28.02], [-10.44, -8.67, 28.04], [-3.25, -6.13, 27.83], [-2.12, -2.08, 27.81], [-4.15, -8.19, 27.02], [-9.49, -6.64, 27.02], [-1.45, -3.46, 25.98], [-4.37, -5.11, 25.98], [-2.29, -5.53, 25.13], [-6.53, -5.44, 25.14], [-4.55, -7.21, 24.82], [-3.47, -3.1, 24.82], [-8.54, -5.1, 23.94], [-2.48, -7.64, 23.95], [-2.76, -4.55, 23.01], [-5.7, -6.14, 23.01], [-3.65, -6.6, 22.1], [-7.82, -6.54, 22.12], [-8.99, -4.12, 21.79], [-4.78, -4.18, 21.82], [-1.56, -6.18, 21.02], [-3.81, -8.66, 20.8], [-4.13, -5.62, 19.94], [-1.85, -2.98, 19.95], [-8.14, -3.59, 19.04], [-9.13, -7.61, 19.22], [-2.0, -5.1, 19.0], [-6.06, -5.2, 18.68], [-2.81, -7.1, 18.1], [-8.3, -5.81, 18.06]], "relaxed_positions_A": [[-6.23, -10.37, 7.23], [-8.3, -12.45, 6.93], [-8.3, -12.45, 9.97], [-6.23, -10.38, 10.06], [-6.22, -10.35, 12.87], [-8.28, -12.44, 12.93], [-8.44, -12.54, 15.84], [-6.25, -10.5, 15.68], [-6.23, -6.22, 7.23], [-8.3, -8.3, 6.93], [-8.3, -8.3, 9.97], [-6.23, -6.22, 10.06], [-6.25, -6.24, 13.05], [-8.3, -8.31, 13.09], [-8.26, -8.38, 16.52], [-6.07, -6.29, 16.21], [-6.23, -2.07, 7.23], [-8.3, -4.15, 6.93], [-8.3, -4.15, 9.97], [-6.23, -2.07, 10.06], [-6.2, -2.14, 12.9], [-8.31, -4.16, 12.99], [-8.14, -4.14, 15.98], [-6.21, -1.93, 15.78], [-10.38, -10.37, 7.23], [-4.15, -12.45, 6.93], [-4.15, -12.45, 9.97], [-10.38, -10.38, 10.06], [-10.37, -10.38, 13.03], [-4.14, -12.44, 13.02], [-4.16, -12.53, 16.29], [-10.43, -10.42, 16.25], [-2.08, -6.22, 7.23], [-4.15, -8.3, 6.93], [-4.15, -8.3, 9.97], [-2.08, -6.22, 10.06], [-2.06, -6.25, 12.91], [-4.14, -8.3, 12.95], [-4.14, -8.39, 15.87], [-2.06, -6.15, 15.78], [-2.08, -2.07, 7.23], [-4.15, -4.15, 6.93], [-4.15, -4.15, 9.97], [-2.08, -2.07, 10.06], [-2.11, -2.09, 12.91], [-4.15, -4.18, 13.03], [-4.14, -4.09, 16.14], [-1.96, -2.14, 15.84], [-6.23, -14.52, 7.23], [-8.3, -16.6, 6.93], [-8.3, -16.6, 9.97], [-6.23, -14.53, 10.06], [-6.18, -14.53, 12.93], [-8.31, -16.6, 12.91], [-8.23, -16.61, 15.8], [-6.31, -14.5, 15.88], [-10.38, -14.52, 7.23], [-4.15, -16.6, 6.93], [-12.45, -16.6, 9.97], [-10.38, -14.53, 10.06], [-10.39, -14.48, 12.86], [-8.29, -0.02, 12.87], [-4.22, -16.6, 15.72], [-10.41, -14.67, 15.68], [-10.49, -10.83, 28.97], [-8.37, -8.11, 28.97], [-6.31, -8.63, 28.08], [-7.35, -12.8, 28.11], [-8.47, -10.26, 27.89], [-7.33, -6.21, 27.88], [-9.36, -12.33, 27.08], [-6.4, -10.77, 27.09], [-6.67, -7.59, 26.05], [-9.58, -9.24, 26.05], [-7.5, -9.66, 25.2], [-3.44, -9.57, 25.21], [-9.77, -11.35, 24.89], [-8.68, -7.23, 24.88], [-5.45, -9.23, 24.01], [-7.7, -11.78, 24.01], [-7.99, -8.67, 23.08], [-2.66, -10.23, 23.06], [-8.91, -10.71, 22.21], [-4.75, -10.67, 22.12], [-5.88, -8.24, 21.9], [-10.01, -8.3, 21.85], [-6.83, -10.27, 21.14], [-9.09, -12.73, 20.94], [-9.34, -9.78, 20.0], [-6.94, -7.12, 20.02], [-4.99, -7.61, 18.8], [-6.02, -11.69, 19.4], [-7.18, -9.21, 19.09], [-2.99, -9.34, 18.66], [-7.92, -11.16, 18.13], [-5.22, -9.88, 18.12], [-7.38, -14.99, 28.97], [-5.26, -12.26, 28.97], [-11.5, -12.79, 28.08], [-8.39, -0.35, 28.11], [-5.35, -14.41, 27.89], [-4.22, -10.36, 27.88], [-6.25, -16.48, 27.08], [-11.59, -14.92, 27.09], [-3.55, -11.74, 26.05], [-6.47, -13.39, 26.05], [-4.39, -13.81, 25.2], [-8.63, -13.73, 25.21], [-6.65, -15.5, 24.89], [-5.57, -11.38, 24.88], [-10.64, -13.38, 24.01], [-4.58, -15.93, 24.01], [-4.89, -12.82, 23.07], [-7.84, -14.39, 23.06], [-5.78, -14.87, 22.2], [-9.96, -14.82, 22.17], [-11.11, -12.38, 21.94], [-6.91, -12.47, 21.87], [-3.68, -14.43, 21.08], [-1.78, -0.35, 21.01], [-6.19, -13.91, 20.02], [-3.81, -11.29, 20.0], [-10.18, -11.7, 18.76], [-11.3, -15.85, 19.22], [-4.04, -13.38, 19.0], [-8.16, -13.36, 18.89], [-5.01, -15.33, 18.14], [-10.3, -13.94, 18.16], [-8.42, -2.53, 28.97], [-10.45, -16.41, 28.97], [-4.24, -0.33, 28.08], [-5.27, -4.5, 28.11], [-6.39, -1.95, 27.89], [-9.41, -14.51, 27.88], [-7.29, -4.02, 27.08], [-4.32, -2.46, 27.09], [-8.74, -15.9, 26.05], [-7.51, -0.93, 26.05], [-5.43, -1.36, 25.2], [-1.36, -1.27, 25.21], [-7.69, -3.04, 24.89], [-10.76, -15.54, 24.88], [-3.37, -0.92, 24.01], [-5.62, -3.47, 24.01], [-5.91, -0.38, 23.06], [-0.55, -1.96, 23.07], [-6.8, -2.42, 22.15], [-2.67, -2.37, 22.18], [-7.99, -16.53, 21.89], [-7.94, -0.0, 21.88], [-4.7, -1.98, 21.04], [-6.92, -4.53, 20.94], [-7.24, -1.43, 20.0], [-9.13, -15.42, 20.02], [-7.09, -15.93, 19.12], [-4.04, -3.41, 19.13], [-5.11, -0.93, 18.98], [-0.92, -0.94, 18.91], [-6.1, -2.95, 18.17], [-3.07, -1.49, 18.15], [-5.3, -6.68, 28.97], [-3.18, -3.96, 28.97], [-9.42, -4.48, 28.08], [-10.46, -8.65, 28.11], [-3.28, -6.1, 27.89], [-2.14, -2.06, 27.88], [-4.17, -8.17, 27.08], [-9.51, -6.62, 27.09], [-1.48, -3.44, 26.05], [-4.39, -5.09, 26.05], [-2.31, -5.51, 25.2], [-6.55, -5.42, 25.21], [-4.58, -7.19, 24.89], [-3.49, -3.08, 24.88], [-8.56, -5.08, 24.01], [-2.51, -7.62, 24.01], [-2.78, -4.54, 23.06], [-5.72, -6.1, 23.06], [-3.68, -6.57, 22.12], [-7.84, -6.52, 22.17], [-8.99, -4.08, 21.86], [-4.8, -4.15, 21.86], [-1.58, -6.12, 21.07], [-3.85, -8.64, 20.86], [-4.13, -5.59, 19.95], [-1.87, -2.95, 20.0], [-8.14, -3.54, 19.1], [-9.15, -7.59, 19.28], [-1.99, -5.07, 19.02], [-6.09, -5.18, 18.73], [-2.8, -7.1, 18.15], [-8.3, -5.77, 18.14]], "largest_force_eV_per_A": 0.052}, "run_times": ["structure search with the learned potential PET-MAD and D3 (192 atoms): 366 s on 16 vCPUs (AMD EPYC).", "r²SCAN+rVV10 relaxation of a slab in our DFT code, 3 runs (64 to 192 atoms): 101 to 1,172 s each on 16 vCPUs (Intel Xeon).", "r²SCAN+rVV10 single point of a slab in our DFT code, 3 runs (64 to 192 atoms): 25 to 460 s each on 16 vCPUs (Intel Xeon)."]}